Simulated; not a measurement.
{"formula": "Ag2MnAlSe4", "space_group": "I-4", "property": "magnetic ground state among collinear orders", "method": {"name": "r²SCAN+rVV10", "program": "dft", "known_error": "On metals of V to Ni other than oxides and halides in our tests, it told rightly whether a magnet has a net moment or is an antiferromagnet in 82 of 96, made strong magnets' net moments 14% too large on average, and gave moments to 13 of 22 that have no magnetic order. Its competing phases and elements may have used one too. Put on one zero, their energies agreed within 0.13 meV per atom in nine of ten, but about one magnetic run in fifty ended in another state."}, "notes": ["The moments are spins alone, and a site's is that within a sphere whose radius is about 0.4 of its atom's shortest bond.", "A label such as Ag1 counts that element's sites, in the structure's order.", "The polarisation is averaged over about 0.1 eV.", "Without a U, r²SCAN+rVV10 can turn an insulating sulfide or selenide with moments into a metal, as r²SCAN did GaV₄S₈ in our tests, though most such metals had no gap in HSE06 either.", "r²SCAN+rVV10 can give a metal moments that are too large, or that the real one lacks, and can choose the wrong order."], "caution": "Some of these results are doubtful; see the notes after them.", "structure": {"cell": {"a": 5.897, "c": 11.292}, "sites": [["Ag", "2a", 0, 0, 0], ["Ag", "2c", 0, 0.5, 0.25], ["Mn", "2b", 0, 0, 0.5], ["Al", "2d", 0, 0.5, 0.75], ["Se", "8g", 0.2229, 0.2562, 0.6278]], "relaxed_in": "r²SCAN+rVV10", "starting_structure": "a calculated one from the Alexandria database"}, "values": {"magnetic_order": "ferromagnetic", "kind_of_order_is_decided_in_this_method": true, "net_moment_μB_per_formula_unit": 4.0, "magnetisation_T": 0.24, "site_moments_μB": {"Ag1": -0.06, "Ag2": -0.07, "Mn": 4.04, "Se": -0.06}, "spin_polarisation_at_fermi_level_percent": 100, "whole_band_gap_of_the_insulating_spin_eV": 2.37, "list_of_orders": [{"order": "parallel spins", "energy_meV_per_magnetic_atom": 0}, {"order": "spins opposed in 1/4 of the Mn–Mn pairs at 5.90 Å and 1/4 at 7.02 Å", "energy_meV_per_magnetic_atom": 60}, {"order": "spins opposed in all of the Mn–Mn pairs at 5.90 Å and half at 7.02 Å", "energy_meV_per_magnetic_atom": 94}, {"order": "spins opposed in half of the Mn–Mn pairs at 5.90 Å and half at 7.02 Å", "energy_meV_per_magnetic_atom": 106}]}, "ground_state": {"method": "r²SCAN+rVV10", "program": "dft", "energy_above_hull_meV_per_atom": 58}, "notes_on_the_results": {"notes": ["By their coarse meshes of k-points, the list's energies can be several meV off.", "This is the lowest state found from seven collinear starts. The list's distances and energies, per Mn, are from rougher runs with fewer k-points, on the structure relaxed from parallel spins. With the two compared states relaxed and with the full k-points, the best other state of short period (spins opposed in all of the pairs at 5.90 Å and half at 7.02 Å) lies 90 meV per Mn higher. An order that turns over less often, as with two layers up and two down, or unevenly, as with one spin in four, lies closer to parallel spins, at +60 meV per Mn in the rougher runs, but isn't counted as the best other state. The list leaves out further states, from +134 up.", "The Mn ions lie on a symmetry axis and, by a rough count from the net moment, may have their d level partly filled. Uniform strains that split it led to no clearly lower state, but no run started from a Jahn–Teller distortion that alternates from ion to ion. So r²SCAN+rVV10 could have missed a gap that needs such a distortion, or an order of the orbitals or charges.", "It is a half-metal, with its gap in the minority spin."]}}